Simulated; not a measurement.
{"formula": "Cs2LaMg3F12", "space_group": "R-3m", "property": "a calculation that gave no result", "of": {"calculation": "magnetocrystalline anisotropy", "settings": {"functional": "r2SCAN", "self-consistent": false}}, "method": {"name": "magnetocrystalline anisotropy, for the crystal as relaxed in r²SCAN", "program": "dft"}, "notes": ["The remaining notes are on the crystal's structure and ground state.", "r²SCAN can give a metal moments that are too large, or that the real one lacks, and can choose the wrong order."], "caution": "The crystal's structure or ground state is in some doubt; see the notes after the results.", "structure": {"cell": {"a": 7.546, "c": 17.526}, "sites": [["Cs", "6c", 0, 0, 0.3933], ["La", "3a", 0, 0, 0], ["Mg", "9d", 0.5, 0, 0.5], ["F", "18h", 0.1228, 0.8772, 0.1548], ["F", "18h", 0.1677, 0.8323, 0.9464]], "relaxed_in": "r²SCAN", "starting_structure": "a calculated one from the Alexandria database"}, "ground_state": {"method": "r²SCAN", "program": "dft", "energy_above_hull_meV_per_atom": 62, "magnetic_order": "ferromagnetic", "kind_of_order_is_decided_in_this_method": false}, "notes_on_the_results": {"notes": ["The anisotropy is not settled, since in r²SCAN the moments shrink to 0.08 μB or less, from 0.09 in the ground state.", "The remaining notes are on the crystal's structure and ground state.", "The magnetic order is undecided, since a rougher run with opposed spins, which are slight within the atomic spheres, ended near or below parallel spins and wasn't followed up.", "The ground state's Fermi level lies about 0.1 eV below a gap of about 6.8 eV, with 1 hole between them for every 18 atoms. The crystal's carriers and moments are those of holes in its anions' p bands. A functional without exact exchange spreads such holes too far, and so can a hybrid on the same symmetric structure. A real crystal would probably trap them, on single anions or in bonds between two, and not be a magnetic metal."]}, "run_times": {"this_calculation": ["r²SCAN single point with force-theorem magnetic anisotropy (18 atoms, 5×5×5 k-mesh, spin-polarised): 54 s on 16 vCPUs (Intel Xeon)."]}}